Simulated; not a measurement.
{"formula": "Hg2CdTe3", "space_group": "Cc", "property": "band gap under pressure", "method": {"name": "r²SCAN+rVV10, from cells of slightly less and more volume with the shape and atoms relaxed, at 0 K", "program": "dft", "known_error": "In our tests of r²SCAN on nine mostly stiff crystals without moments, the gap's dE/d ln V was on average 1.0 eV from the measured one and its dE/dP 7 meV per GPa, though a soft crystal's error per GPa can be many times that."}, "caution": "Some of these results are doubtful; see the notes after them.", "values": {"gap_slope_with_pressure_meV_per_GPa": null, "gap_slope_with_log_volume_eV": null, "least_direct_gap_slope_with_log_volume_eV": null, "hydrostatic_bulk_modulus_GPa": 42.9}, "structure": {"cell": {"a": 7.987, "b": 13.836, "c": 7.992, "beta": 109.48}, "sites": [["Hg", "4a", 0, 0.0832, 0], ["Hg", "4a", 0.0005, 0.25, 0.5005], ["Cd", "4a", -0.0003, 0.4166, 0.9997], ["Te", "4a", 0.3745, 0.4165, 0.1249], ["Te", "4a", 0.3755, 0.0829, 0.1256], ["Te", "4a", 0.3757, 0.2498, 0.6253]], "relaxed_in": "r²SCAN+rVV10", "starting_structure": "a calculated one from the Alexandria database"}, "ground_state": {"method": "r²SCAN+rVV10", "program": "dft", "energy_above_hull_meV_per_atom": 4, "band_gap_eV": 0.06, "band_gap_with_spin_orbit_eV": 0.0, "magnetic_order": "none"}, "notes_on_the_results": {"notes": ["With 1% less and more volume (steps of 0.01 in ln V), and the shape and atoms relaxed, the pressure changes by +0.44 and −0.42 GPa, which is a bulk modulus of 42.9 GPa. Each 1% of volume changes a by 0.34%, b by 0.34% and c by 0.32%, and the angles too.", "The r²SCAN+rVV10 gap falls under 0.05 eV, which counts as none, when stretched, so no slope is given. From the squeezed cell to the stretched one, the conduction bands begin 0.086, 0.060 and 0.033 eV above the top of the valence bands.", "Spin–orbit coupling closes the gap in r²SCAN+rVV10, so these values, which leave it out, may be far off.", "The remaining notes are on the crystal's structure and ground state.", "In r²SCAN+rVV10, a gap as narrow as this crystal's is often half the real one, or less."]}, "run_times": {"this_property": ["r²SCAN+rVV10 relaxation in a fixed cell, 7 runs (12 atoms, 240 k-points): from 34 s (1 step) to 1.8 min (4 steps) on 16 vCPUs, summing to 7.7 min.", "r²SCAN+rVV10 single point with band energies, 3 runs (12 atoms, 5×5×5 k-mesh): from 40 s (bands at 150 k-points) to 43 s (bands at 193 k-points) on 16 vCPUs (AMD EPYC), summing to 2.1 min.", "Together these used 2.6 vCPU-hours."]}}